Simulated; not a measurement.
{"material": "NiBi₂ on H-terminated diamond(001)", "family": "contacts to diamond", "design": {"semiconductor": "diamond", "face": "(001)", "contact": "NiBi2", "termination": "H"}, "name": "NiBi₂ on H-terminated diamond(001)", "semiconductor": "diamond", "semiconductor_face": "(001)", "contact": "NiBi2", "contact_structure": "relaxed from COD 4003075", "contact_space_group": "C2/m", "spin": "none, so any magnetic order is left out", "terminating_element": "H", "segregated_element": null, "method": "Periodic cells of alternating semiconductor and contact, each with two interfaces and its own orientation of the contact, which takes the strain. The learned potential PET-MAD chose each cell's endings and arrangement. Our DFT code then relaxed all but the semiconductor's middle in r²SCAN (PAW, 480 eV). A barrier joins r²SCAN's Fermi level to the bulk's HSE06 band edges through the electrostatic potential in that middle, with spin–orbit coupling in the valence edge. It and the interface energy are means of the cell's two interfaces. The interface energy is against the bulk semiconductor and the strained contact, whose strain energy is the learned potential's, at the chemical potentials given, which are in the middle of any range that is left free, and against the pure element for any added atoms. That with no reservoir has each cell at the potentials that favour it least, of those that the two crystals allow. A relaxation has settled once its forces are under 0.12 eV/Å and the next step promises under 0.03 eV, or once they are under 0.35 eV/Å and two steps have gained under 0.03 eV.", "check_against_measurements": {"summary": "This method failed its comparison with measurements on such contacts. Against published hole barriers of 38 contacts on bare or terminated diamond, it was 0.62 eV off (root mean square), and 0.31 eV too high on average. The difference between two contacts or terminations was 0.66 eV off, which ties with the 0.67 eV of predicting none. Compounds and interface energies are unchecked. That comparison came before terminated faces were made to keep their order, and a rerun of most of those cases was no better. The calculated gap is 5.30 eV, against a measured 5.47 (as quoted by Baumann and Nemanich, Journal of Applied Physics 83, 2072, 1998). So these values are this method's, and aren't known to be a real contact's.", "properties": {}}, "notes": ["every interface is clean and at 0 K; the search lets the outer 3 to 4 Å of each crystal mix, which for a reactive metal can take up most or all of the contact, as that may be only 11 Å thick", "the search is short and can miss the lowest arrangement, and the barriers have no image lowering or band bending", "the k-mesh is shifted to leave out the zone's centre, so states at a band's very edge aren't sampled; a negative barrier means that the Fermi level lies in the band, and its size is rough", "VASP supplied the band edges' small steps from the k-mesh to the true extrema, and the spin–orbit shift", "each face has one terminating atom for each of its outer atoms, and the search favoured arrangements that keep that layer on it under the contact"], "caution": "Some of these results are doubtful; see the notes after them.", "electron_barrier_eV": 4.9, "hole_barrier_eV": 0.4, "hse06_band_gap_eV": 5.3, "interface_energy_J_per_m2": 0.65, "interface_energy_with_no_reservoir_J_per_m2": 0.65, "values_are": "means over the cells", "cells_without_a_result": 0, "barrier_standard_error_eV": 0.1, "barrier_standard_error_is": "from the 0.14 eV by which such a contact's cells usually scatter", "chemical_potentials_against_the_elements_eV": {"C": 0.0, "Ni": 0.02, "Bi": 0.02}, "cells": [{"contact_face": "(310)", "contact_strains_percent": [1.9, 1.2], "area_angstrom2": 50.7, "formula": "C176H16Bi19Ni9", "electron_barrier_eV": 4.9, "hole_barrier_eV": 0.4, "interface_energy_J_per_m2": 0.67, "k_mesh": [6, 4, 1], "largest_force_eV_per_angstrom": 0.28, "relaxation_settled": true, "thickest_mixed_layer_angstrom": 0.0, "contact_atoms": 28, "contact_atoms_over_3.6_angstrom_from_the_semiconductors": 28, "structure_from_the_learned_potential": {"lattice_angstrom": [[-2.518, 5.035, 0.0], [-7.553, -5.035, 0.0], [1.153, -0.638, 39.025]], "species": ["Bi", "Ni", "Ni", "Ni", "Bi", "Bi", "Bi", "Bi", "H", "H", "H", "H", "H", "H", "H", "H", "C", "C", "C", "C", "C", "C", "C", "C", "C", "C", "C", "C", "C", "C", "C", "C", "C", "C", "C", "C", "C", "C", "C", "C", "C", "C", "C", "C", "C", "C", "C", "C", "C", "C", "C", "C", "C", "C", "C", "C", "C", "C", "C", "C", "C", "C", "C", "C", "C", "C", "C", "C", "C", "C", "C", "C", "C", "C", "C", "C", "C", "C", "C", "C", "C", "C", "C", "C", "C", "C", "C", "C", "C", "C", "C", "C", "C", "C", "C", "C", "C", "C", "C", "C", "C", "C", "C", "C", "C", "C", "C", "C", "C", "C", "C", "C", "C", "C", "C", "C", "C", "C", "C", "C", "C", "C", "C", "C", "C", "C", "C", "C", "C", "C", "C", "C", "C", "C", "C", "C", "C", "C", "C", "C", "C", "C", "C", "C", "C", "C", "C", "C", "C", "C", "C", "C", "C", "C", "C", "C", "C", "C", "C", "C", "C", "C", "C", "C", "C", "C", "C", "C", "C", "C", "C", "C", "C", "C", "C", "C", "C", "C", "C", "C", "C", "C", "C", "C", "C", "C", "C", "C", "C", "C", "C", "C", "H", "H", "H", "H", "H", "H", "H", "H", "Bi", "Bi", "Bi", "Ni", "Bi", "Ni", "Bi", "Bi", "Ni", "Bi", "Bi", "Ni", "Bi", "Bi", "Ni", "Bi", "Bi", "Ni", "Bi", "Bi"], "cartesian_positions_angstrom": [[-8.162, -2.708, -17.864], [-2.931, 1.382, -16.886], [-7.021, -3.697, -15.726], [-8.497, -1.018, -16.029], [-5.026, 1.905, -15.249], [-6.155, -1.443, -14.722], [-1.796, 1.9, -14.475], [-6.27, -5.054, -13.662], [-5.043, 1.269, -10.722], [-2.517, -1.269, -10.724], [-5.035, -1.27, -10.719], [-2.526, 3.766, -10.718], [-7.561, 1.271, -10.728], [-2.519, 1.275, -10.723], [-7.554, -1.278, -10.723], [-7.556, -3.766, -10.706], [-5.039, 1.706, -9.721], [-5.03, 3.327, -9.726], [-2.52, 3.325, -9.722], [-5.032, -1.707, -9.718], [-5.032, -3.326, -9.729], [-2.518, 1.708, -9.721], [-7.552, -3.327, -9.709], [-7.556, -1.711, -9.721], [-3.774, 3.681, -8.913], [-3.779, 1.353, -8.914], [-8.818, -1.352, -8.912], [-1.26, 1.355, -8.907], [-6.299, 1.35, -8.911], [-3.771, -1.352, -8.911], [-6.288, -3.68, -8.911], [-6.296, -1.356, -8.911], [-1.26, -0.002, -8.107], [-8.805, -0.0, -8.102], [-3.779, -0.0, -8.1], [-6.298, -0.002, -8.1], [-8.816, -2.514, -7.919], [-3.78, 2.519, -7.926], [-6.293, 2.516, -7.925], [-6.294, -2.518, -7.916], [-2.518, -0.001, -7.171], [-5.037, -0.001, -7.169], [-7.553, -0.001, -7.165], [-2.518, 5.036, -7.178], [-5.037, 2.519, -7.068], [-2.525, 2.523, -7.072], [-5.032, -2.518, -7.068], [-7.555, -2.516, -7.068], [-2.514, 1.249, -6.233], [-5.038, 1.246, -6.229], [-2.516, -1.244, -6.225], [-7.553, -1.244, -6.227], [-5.036, -1.247, -6.229], [-7.553, -3.79, -6.231], [-7.555, 1.245, -6.227], [-2.516, 3.792, -6.227], [-3.774, 1.245, -5.342], [-3.778, -1.246, -5.339], [-1.258, 1.242, -5.339], [-6.293, -1.242, -5.339], [-8.81, -1.246, -5.333], [-6.295, 1.243, -5.336], [-6.297, -3.787, -5.337], [-3.777, 3.791, -5.331], [-3.777, 2.515, -4.454], [-1.26, 2.514, -4.456], [-3.775, -2.518, -4.457], [-3.777, -0.0, -4.448], [-6.294, -2.514, -4.456], [-8.811, 0.003, -4.444], [-6.294, -0.002, -4.441], [-1.258, 0.003, -4.443], [-2.518, 0.0, -3.561], [-2.518, 2.518, -3.561], [-10.071, 0.0, -3.561], [-7.553, -2.518, -3.561], [-7.553, 0.0, -3.561], [-5.036, -2.518, -3.561], [-5.036, 0.0, -3.561], [-5.036, 2.518, -3.561], [-2.518, 1.259, -2.67], [-2.518, 3.777, -2.67], [-7.553, -3.777, -2.67], [-7.553, -1.259, -2.67], [-7.553, 1.259, -2.67], [-5.036, -1.259, -2.67], [-5.036, 1.259, -2.67], [-2.518, -1.259, -2.67], [-3.777, 3.777, -1.78], [-1.259, 1.259, -1.78], [-8.812, -1.259, -1.78], [-6.294, -3.777, -1.78], [-6.294, -1.259, -1.78], [-6.294, 1.259, -1.78], [-3.777, -1.259, -1.78], [-3.777, 1.259, -1.78], [-1.259, 0.0, -0.89], [-1.259, 2.518, -0.89], [-8.812, 0.0, -0.89], [-6.294, -2.518, -0.89], [-6.294, 0.0, -0.89], [-6.294, 2.518, -0.89], [-3.777, 0.0, -0.89], [-3.777, 2.518, -0.89], [-2.518, 2.518, 0.0], [-10.071, 0.0, 0.0], [-7.553, -2.518, 0.0], [-7.553, 0.0, 0.0], [-5.036, -2.518, 0.0], [-5.036, 0.0, 0.0], [-5.036, 2.518, 0.0], [-2.518, 0.0, 0.0], [-2.518, 3.777, 0.89], [-7.553, -3.777, 0.89], [-7.553, -1.259, 0.89], [-7.553, 1.259, 0.89], [-5.036, -1.259, 0.89], [-5.036, 1.259, 0.89], [-2.518, -1.259, 0.89], [-2.518, 1.259, 0.89], [-1.259, 1.259, 1.78], [-8.812, -1.259, 1.78], [-6.294, -3.777, 1.78], [-6.294, -1.259, 1.78], [-6.294, 1.259, 1.78], [-3.777, -1.259, 1.78], [-3.777, 1.259, 1.78], [-3.777, 3.777, 1.78], [-8.812, -2.518, 2.67], [-8.812, 0.0, 2.67], [-6.294, -2.518, 2.67], [-6.294, 0.0, 2.67], [-6.294, 2.518, 2.67], [-3.777, 0.0, 2.67], [-3.777, 2.518, 2.67], [-1.259, 0.0, 2.67], [-10.071, 0.0, 3.561], [-7.553, -2.518, 3.561], [-7.553, 0.0, 3.561], [-5.036, -2.518, 3.561], [-5.036, 0.0, 3.561], [-5.036, 2.518, 3.561], [-2.518, 0.0, 3.561], [-2.518, 2.518, 3.561], [-5.034, 1.246, 4.449], [-2.522, 1.245, 4.451], [-5.038, -1.245, 4.448], [-2.518, 3.79, 4.449], [-2.518, -1.246, 4.452], [-7.555, -3.791, 4.446], [-7.556, 1.245, 4.45], [-7.554, -1.244, 4.448], [-3.779, 1.248, 5.341], [-6.298, -3.787, 5.335], [-3.776, 3.784, 5.339], [-1.26, 1.241, 5.338], [-6.296, -1.245, 5.337], [-6.295, 1.245, 5.337], [-3.781, -1.242, 5.341], [-8.812, -1.245, 5.341], [-6.296, -2.518, 6.178], [-3.778, 2.516, 6.18], [-6.297, 2.518, 6.178], [-1.262, 2.515, 6.178], [-3.773, 0.005, 6.283], [-8.816, 0.006, 6.28], [-1.26, -0.006, 6.28], [-6.295, -0.001, 6.282], [-5.038, -2.518, 7.03], [-5.038, 2.519, 7.025], [-7.556, -2.517, 7.027], [-2.521, 2.518, 7.026], [-5.034, 0.002, 7.205], [-2.516, -0.0, 7.212], [-10.074, 0.004, 7.207], [-7.556, -0.0, 7.207], [-2.513, -1.356, 8.016], [-7.56, 1.354, 8.019], [-5.04, -1.35, 8.015], [-2.514, 3.684, 8.011], [-5.042, 1.356, 8.011], [-7.554, -1.354, 8.017], [-7.554, -3.679, 8.018], [-2.517, 1.356, 8.014], [-3.778, -1.704, 8.816], [-6.299, 1.714, 8.824], [-8.812, -1.712, 8.825], [-6.299, -3.322, 8.829], [-3.78, 1.714, 8.813], [-3.77, 3.33, 8.825], [-1.261, 1.706, 8.829], [-6.295, -1.707, 8.828], [-3.781, -1.272, 9.817], [-6.305, 1.273, 9.823], [-3.774, 1.28, 9.815], [-6.298, -3.76, 9.828], [-1.265, 1.276, 9.832], [-3.78, 3.767, 9.826], [-8.811, -1.281, 9.828], [-6.297, -1.273, 9.829], [0.113, 0.134, 12.786], [-2.948, -0.075, 12.988], [-6.926, -1.664, 13.629], [-1.62, 2.019, 13.738], [-3.861, 2.792, 14.779], [-1.535, 4.166, 15.121], [-7.322, 1.097, 15.53], [-0.687, 1.167, 16.01], [-6.83, -1.631, 16.3], [-4.428, -0.261, 16.535], [-1.337, 4.014, 17.895], [-6.581, 0.367, 18.09], [-4.839, 2.386, 18.625], [-5.699, -2.544, 18.509], [-4.424, -0.405, 19.312], [-2.057, 0.888, 19.387], [-6.484, 0.141, 21.089], [-4.101, 1.466, 21.093], [-2.466, 3.575, 22.227], [-3.341, -1.353, 21.599]]}, "structure_relaxed_in_r2scan": {"lattice_angstrom": [[-2.518, 5.035, 0.0], [-7.553, -5.035, 0.0], [0.512, -0.702, 39.227]], "species": ["Bi", "Ni", "Ni", "Ni", "Bi", "Bi", "Bi", "Bi", "H", "H", "H", "H", "H", "H", "H", "H", "C", "C", "C", "C", "C", "C", "C", "C", "C", "C", "C", "C", "C", "C", "C", "C", "C", "C", "C", "C", "C", "C", "C", "C", "C", "C", "C", "C", "C", "C", "C", "C", "C", "C", "C", "C", "C", "C", "C", "C", "C", "C", "C", "C", "C", "C", "C", "C", "C", "C", "C", "C", "C", "C", "C", "C", "C", "C", "C", "C", "C", "C", "C", "C", "C", "C", "C", "C", "C", "C", "C", "C", "C", "C", "C", "C", "C", "C", "C", "C", "C", "C", "C", "C", "C", "C", "C", "C", "C", "C", "C", "C", "C", "C", "C", "C", "C", "C", "C", "C", "C", "C", "C", "C", "C", "C", "C", "C", "C", "C", "C", "C", "C", "C", "C", "C", "C", "C", "C", "C", "C", "C", "C", "C", "C", "C", "C", "C", "C", "C", "C", "C", "C", "C", "C", "C", "C", "C", "C", "C", "C", "C", "C", "C", "C", "C", "C", "C", "C", "C", "C", "C", "C", "C", "C", "C", "C", "C", "C", "C", "C", "C", "C", "C", "C", "C", "C", "C", "C", "C", "C", "C", "C", "C", "C", "C", "H", "H", "H", "H", "H", "H", "H", "H", "Bi", "Bi", "Bi", "Ni", "Bi", "Ni", "Bi", "Bi", "Ni", "Bi", "Bi", "Ni", "Bi", "Bi", "Ni", "Bi", "Bi", "Ni", "Bi", "Bi"], "cartesian_positions_angstrom": [[-7.512, -2.282, -17.568], [-2.427, 1.627, -16.882], [-7.653, -3.97, -15.603], [-8.926, -1.24, -15.697], [-4.922, 1.868, -15.688], [-6.415, -1.503, -14.739], [-2.136, 1.83, -14.208], [-6.442, -4.944, -13.539], [-5.034, 1.27, -10.735], [-2.517, -1.282, -10.729], [-5.036, -1.283, -10.734], [-2.52, 3.75, -10.729], [-7.553, 1.281, -10.728], [-2.519, 1.286, -10.731], [-7.552, -1.284, -10.73], [-7.559, -3.758, -10.73], [-5.033, 1.7, -9.729], [-5.035, 3.326, -9.722], [-2.517, 3.33, -9.72], [-5.036, -1.704, -9.724], [-5.036, -3.329, -9.721], [-2.517, 1.707, -9.722], [-7.554, -3.33, -9.723], [-7.553, -1.706, -9.72], [-3.775, 3.686, -8.912], [-3.775, 1.35, -8.915], [-8.812, -1.348, -8.912], [-1.259, 1.35, -8.912], [-6.292, 1.353, -8.915], [-3.777, -1.35, -8.912], [-6.296, -3.685, -8.911], [-6.294, -1.348, -8.911], [-1.257, 0.002, -8.103], [-8.812, -0.0, -8.104], [-3.777, 0.002, -8.105], [-6.293, 0.003, -8.105], [-8.812, -2.517, -7.92], [-3.775, 2.517, -7.919], [-6.294, 2.518, -7.92], [-6.294, -2.517, -7.921], [-2.518, -0.001, -7.179], [-5.034, 0.002, -7.177], [-7.552, 0.002, -7.178], [-2.516, 5.034, -7.175], [-5.036, 2.518, -7.068], [-2.516, 2.516, -7.069], [-5.036, -2.514, -7.071], [-7.552, -2.516, -7.07], [-2.519, 1.242, -6.232], [-5.035, 1.245, -6.231], [-2.517, -1.243, -6.232], [-7.554, -1.242, -6.231], [-5.036, -1.242, -6.231], [-7.553, -3.789, -6.232], [-7.552, 1.248, -6.232], [-2.517, 3.79, -6.231], [-3.777, 1.243, -5.342], [-3.776, -1.243, -5.342], [-1.259, 1.244, -5.342], [-6.295, -1.244, -5.341], [-8.812, -1.243, -5.341], [-6.294, 1.244, -5.342], [-6.294, -3.792, -5.341], [-3.777, 3.793, -5.342], [-3.777, 2.518, -4.459], [-1.259, 2.519, -4.457], [-3.777, -2.518, -4.457], [-3.777, 0.0, -4.446], [-6.294, -2.518, -4.456], [-8.812, -0.0, -4.445], [-6.294, 0.001, -4.446], [-1.259, 0.0, -4.446], [-2.518, 0.0, -3.561], [-2.518, 2.518, -3.561], [-10.071, 0.0, -3.561], [-7.553, -2.518, -3.561], [-7.553, 0.0, -3.561], [-5.036, -2.518, -3.561], [-5.036, 0.0, -3.561], [-5.036, 2.518, -3.561], [-2.518, 1.259, -2.67], [-2.518, 3.777, -2.67], [-7.553, -3.777, -2.67], [-7.553, -1.259, -2.67], [-7.553, 1.259, -2.67], [-5.036, -1.259, -2.67], [-5.036, 1.259, -2.67], [-2.518, -1.259, -2.67], [-3.777, 3.777, -1.78], [-1.259, 1.259, -1.78], [-8.812, -1.259, -1.78], [-6.294, -3.777, -1.78], [-6.294, -1.259, -1.78], [-6.294, 1.259, -1.78], [-3.777, -1.259, -1.78], [-3.777, 1.259, -1.78], [-1.259, 0.0, -0.89], [-1.259, 2.518, -0.89], [-8.812, 0.0, -0.89], [-6.294, -2.518, -0.89], [-6.294, 0.0, -0.89], [-6.294, 2.518, -0.89], [-3.777, 0.0, -0.89], [-3.777, 2.518, -0.89], [-2.518, 2.518, 0.0], [-10.071, 0.0, 0.0], [-7.553, -2.518, 0.0], [-7.553, 0.0, 0.0], [-5.036, -2.518, 0.0], [-5.036, 0.0, 0.0], [-5.036, 2.518, 0.0], [-2.518, 0.0, 0.0], [-2.518, 3.777, 0.89], [-7.553, -3.777, 0.89], [-7.553, -1.259, 0.89], [-7.553, 1.259, 0.89], [-5.036, -1.259, 0.89], [-5.036, 1.259, 0.89], [-2.518, -1.259, 0.89], [-2.518, 1.259, 0.89], [-1.259, 1.259, 1.78], [-8.812, -1.259, 1.78], [-6.294, -3.777, 1.78], [-6.294, -1.259, 1.78], [-6.294, 1.259, 1.78], [-3.777, -1.259, 1.78], [-3.777, 1.259, 1.78], [-3.777, 3.777, 1.78], [-8.812, -2.518, 2.67], [-8.812, 0.0, 2.67], [-6.294, -2.518, 2.67], [-6.294, 0.0, 2.67], [-6.294, 2.518, 2.67], [-3.777, 0.0, 2.67], [-3.777, 2.518, 2.67], [-1.259, 0.0, 2.67], [-10.071, 0.0, 3.561], [-7.553, -2.518, 3.561], [-7.553, 0.0, 3.561], [-5.036, -2.518, 3.561], [-5.036, 0.0, 3.561], [-5.036, 2.518, 3.561], [-2.518, 0.0, 3.561], [-2.518, 2.518, 3.561], [-5.036, 1.245, 4.451], [-2.518, 1.245, 4.451], [-5.036, -1.245, 4.45], [-2.518, 3.79, 4.45], [-2.517, -1.245, 4.45], [-7.553, -3.791, 4.45], [-7.554, 1.245, 4.45], [-7.554, -1.245, 4.451], [-3.777, 1.246, 5.34], [-6.294, -3.791, 5.34], [-3.777, 3.792, 5.34], [-1.259, 1.246, 5.34], [-6.295, -1.246, 5.34], [-6.295, 1.244, 5.34], [-3.777, -1.246, 5.34], [-8.813, -1.245, 5.34], [-6.295, -2.518, 6.178], [-3.778, 2.518, 6.178], [-6.293, 2.517, 6.179], [-1.26, 2.519, 6.179], [-3.778, -0.001, 6.285], [-8.811, -0.001, 6.285], [-1.257, 0.001, 6.286], [-6.295, -0.001, 6.285], [-5.035, -2.518, 7.027], [-5.035, 2.517, 7.03], [-7.554, -2.519, 7.029], [-2.519, 2.518, 7.027], [-5.036, -0.001, 7.211], [-2.518, 0.001, 7.211], [-10.07, -0.001, 7.212], [-7.553, 0.001, 7.212], [-2.517, -1.349, 8.019], [-7.553, 1.35, 8.021], [-5.035, -1.351, 8.019], [-2.519, 3.686, 8.021], [-5.035, 1.348, 8.022], [-7.554, -1.35, 8.02], [-7.553, -3.686, 8.022], [-2.519, 1.351, 8.02], [-3.776, -1.709, 8.826], [-6.294, 1.704, 8.832], [-8.813, -1.706, 8.83], [-6.295, -3.331, 8.83], [-3.777, 1.707, 8.83], [-3.778, 3.329, 8.831], [-1.259, 1.707, 8.829], [-6.295, -1.709, 8.826], [-3.774, -1.282, 9.833], [-6.295, 1.276, 9.839], [-3.774, 1.278, 9.837], [-6.295, -3.76, 9.837], [-1.264, 1.28, 9.836], [-3.783, 3.757, 9.838], [-8.814, -1.278, 9.837], [-6.294, -1.281, 9.832], [0.088, 0.126, 12.806], [-2.979, -0.09, 13.002], [-6.902, -1.711, 13.637], [-1.588, 1.969, 13.81], [-3.841, 2.767, 14.771], [-1.482, 4.127, 15.118], [-7.357, 1.174, 15.511], [-0.568, 1.157, 16.031], [-6.765, -1.607, 16.259], [-4.365, -0.264, 16.442], [-1.278, 3.961, 17.919], [-6.511, 0.328, 17.936], [-4.851, 2.406, 18.545], [-5.702, -2.567, 18.508], [-4.255, -0.408, 19.147], [-1.883, 0.839, 19.496], [-6.381, 0.306, 20.646], [-4.005, 1.469, 20.928], [-2.639, 3.665, 21.648], [-3.48, -1.244, 21.699]]}}, {"contact_face": "(111)", "contact_strains_percent": [6.1, 1.8], "area_angstrom2": 50.7, "formula": "C184H16Bi20Ni8", "electron_barrier_eV": 4.9, "hole_barrier_eV": 0.39, "interface_energy_J_per_m2": 0.63, "k_mesh": [4, 4, 1], "largest_force_eV_per_angstrom": 0.221, "relaxation_settled": true, "thickest_mixed_layer_angstrom": 0.0, "contact_atoms": 28, "contact_atoms_over_3.6_angstrom_from_the_semiconductors": 28, "structure_from_the_learned_potential": {"lattice_angstrom": [[5.035, 5.035, 0.0], [-5.035, 5.035, 0.0], [-2.404, 0.011, 40.946]], "species": ["Bi", "Bi", "Bi", "Ni", "Ni", "Bi", "Bi", "Bi", "H", "H", "H", "H", "H", "H", "H", "H", "C", "C", "C", "C", "C", "C", "C", "C", "C", "C", "C", "C", "C", "C", "C", "C", "C", "C", "C", "C", "C", "C", "C", "C", "C", "C", "C", "C", "C", "C", "C", "C", "C", "C", "C", "C", "C", "C", "C", "C", "C", "C", "C", "C", "C", "C", "C", "C", "C", "C", "C", "C", "C", "C", "C", "C", "C", "C", "C", "C", "C", "C", "C", "C", "C", "C", "C", "C", "C", "C", "C", "C", "C", "C", "C", "C", "C", "C", "C", "C", "C", "C", "C", "C", "C", "C", "C", "C", "C", "C", "C", "C", "C", "C", "C", "C", "C", "C", "C", "C", "C", "C", "C", "C", "C", "C", "C", "C", "C", "C", "C", "C", "C", "C", "C", "C", "C", "C", "C", "C", "C", "C", "C", "C", "C", "C", "C", "C", "C", "C", "C", "C", "C", "C", "C", "C", "C", "C", "C", "C", "C", "C", "C", "C", "C", "C", "C", "C", "C", "C", "C", "C", "C", "C", "C", "C", "C", "C", "C", "C", "C", "C", "C", "C", "C", "C", "C", "C", "C", "C", "C", "C", "C", "C", "C", "C", "C", "C", "C", "C", "C", "C", "C", "C", "H", "H", "H", "H", "H", "H", "H", "H", "Bi", "Bi", "Bi", "Ni", "Bi", "Ni", "Bi", "Bi", "Ni", "Ni", "Bi", "Bi", "Bi", "Bi", "Bi", "Bi", "Ni", "Ni", "Bi", "Bi"], "cartesian_positions_angstrom": [[2.081, 7.861, -21.938], [-5.647, 5.971, -18.035], [-3.296, 3.89, -16.812], [0.102, 6.968, -16.36], [-5.809, 4.306, -15.967], [2.72, 6.298, -14.799], [-4.178, 5.027, -13.999], [-0.808, 7.508, -13.897], [2.499, 6.268, -10.728], [0.001, 8.806, -10.713], [2.508, 3.782, -10.726], [0.009, 1.232, -10.721], [-2.517, 6.241, -10.723], [-2.521, 3.808, -10.717], [0.008, 3.796, -10.729], [-0.001, 6.288, -10.735], [-0.006, 9.249, -9.716], [2.515, 4.223, -9.728], [2.504, 5.84, -9.723], [-2.513, 5.831, -9.71], [-0.003, 0.795, -9.72], [-0.001, 4.227, -9.726], [-2.514, 4.22, -9.708], [0.002, 5.846, -9.737], [1.25, 6.201, -8.908], [-1.25, 6.202, -8.908], [3.767, 3.868, -8.911], [1.256, 3.869, -8.914], [-1.251, 3.864, -8.902], [3.77, 6.2, -8.912], [-3.779, 3.865, -8.912], [-3.78, 6.195, -8.911], [1.255, 7.551, -8.099], [-1.266, 2.511, -8.088], [-1.258, 7.556, -8.098], [1.257, 2.513, -8.099], [1.257, 5.032, -7.923], [3.778, 5.035, -7.925], [-1.259, 5.034, -7.92], [-3.782, 5.027, -7.925], [2.511, 7.55, -7.174], [2.517, 2.521, -7.176], [-0.003, 7.544, -7.171], [-0.002, 2.519, -7.171], [2.519, 5.036, -7.077], [5.031, 5.033, -7.065], [0.002, 5.032, -7.064], [-2.522, 5.033, -7.072], [-0.001, 1.274, -6.229], [0.003, 8.79, -6.23], [2.516, 3.767, -6.233], [-2.524, 6.31, -6.232], [2.513, 6.307, -6.234], [-2.524, 3.756, -6.231], [-0.004, 3.758, -6.222], [0.004, 6.306, -6.223], [-1.264, 1.276, -5.343], [-1.26, 8.8, -5.345], [1.256, 1.269, -5.337], [1.26, 3.761, -5.338], [1.262, 6.305, -5.334], [-1.263, 6.305, -5.342], [-1.267, 3.766, -5.337], [1.257, 8.796, -5.337], [3.776, 5.036, -4.461], [-3.776, 5.031, -4.455], [1.26, 5.033, -4.454], [-1.258, 5.036, -4.453], [-1.256, 7.554, -4.451], [-1.26, 2.519, -4.448], [1.257, 2.514, -4.446], [1.26, 7.552, -4.445], [0.0, 0.0, -3.561], [0.0, 2.518, -3.561], [-2.518, 2.518, -3.561], [-2.518, 5.036, -3.561], [2.518, 2.518, -3.561], [2.518, 5.036, -3.561], [0.0, 5.036, -3.561], [0.0, 7.553, -3.561], [0.0, 1.259, -2.67], [0.0, 3.777, -2.67], [-2.518, 3.777, -2.67], [-2.518, 6.294, -2.67], [2.518, 3.777, -2.67], [2.518, 6.294, -2.67], [0.0, 6.294, -2.67], [0.0, 8.812, -2.67], [-3.777, 3.777, -1.78], [1.259, 1.259, -1.78], [-1.259, 1.259, -1.78], [-1.259, 3.777, -1.78], [-1.259, 6.294, -1.78], [3.777, 3.777, -1.78], [1.259, 3.777, -1.78], [1.259, 6.294, -1.78], [-3.777, 5.036, -0.89], [1.259, 2.518, -0.89], [-1.259, 2.518, -0.89], [-1.259, 5.036, -0.89], [-1.259, 7.553, -0.89], [3.777, 5.036, -0.89], [1.259, 5.036, -0.89], [1.259, 7.553, -0.89], [-2.518, 2.518, 0.0], [-2.518, 5.036, 0.0], [0.0, 0.0, 0.0], [0.0, 2.518, 0.0], [0.0, 5.036, 0.0], [0.0, 7.553, 0.0], [2.518, 2.518, 0.0], [2.518, 5.036, 0.0], [-2.518, 3.777, 0.89], [-2.518, 6.294, 0.89], [0.0, 1.259, 0.89], [0.0, 3.777, 0.89], [0.0, 6.294, 0.89], [0.0, 8.812, 0.89], [2.518, 3.777, 0.89], [2.518, 6.294, 0.89], [-1.259, 1.259, 1.78], [-1.259, 3.777, 1.78], [-3.777, 3.777, 1.78], [1.259, 1.259, 1.78], [1.259, 3.777, 1.78], [1.259, 6.294, 1.78], [-1.259, 6.294, 1.78], [3.777, 3.777, 1.78], [-1.259, 2.518, 2.67], [-1.259, 5.036, 2.67], [-3.777, 5.036, 2.67], [1.259, 2.518, 2.67], [1.259, 5.036, 2.67], [1.259, 7.553, 2.67], [-1.259, 7.553, 2.67], [3.777, 5.036, 2.67], [0.0, 0.0, 3.561], [0.0, 2.518, 3.561], [-2.518, 2.518, 3.561], [-2.518, 5.036, 3.561], [2.518, 2.518, 3.561], [2.518, 5.036, 3.561], [0.0, 5.036, 3.561], [0.0, 7.553, 3.561], [-2.517, 3.774, 4.453], [-2.521, 6.297, 4.443], [2.517, 6.296, 4.447], [2.512, 3.774, 4.441], [-0.006, 6.293, 4.45], [0.001, 8.815, 4.46], [-0.0, 3.778, 4.453], [0.002, 1.258, 4.465], [-3.763, 3.786, 5.347], [3.759, 6.298, 5.34], [1.267, 6.294, 5.335], [-1.268, 3.776, 5.342], [-3.756, 6.293, 5.341], [3.756, 3.774, 5.333], [-1.277, 6.298, 5.331], [1.271, 3.778, 5.33], [1.277, 5.031, 6.222], [-1.283, 7.552, 6.223], [1.268, 7.554, 6.227], [-1.276, 2.517, 6.23], [1.271, 2.522, 6.219], [3.752, 5.035, 6.226], [-1.282, 5.042, 6.225], [-3.762, 5.044, 6.235], [-0.011, 7.558, 7.062], [0.0, 2.519, 7.066], [5.029, 5.038, 7.067], [-0.001, 5.035, 7.062], [2.509, 5.036, 7.179], [-2.517, 5.037, 7.176], [2.51, 2.513, 7.166], [-2.52, 2.516, 7.17], [-0.003, 3.778, 7.92], [-0.007, 8.815, 7.923], [-0.006, 6.297, 7.914], [-0.004, 1.263, 7.926], [2.513, 6.295, 8.102], [2.509, 3.771, 8.095], [-2.528, 3.776, 8.096], [-2.531, 6.297, 8.097], [1.155, 6.295, 8.905], [1.156, 3.778, 8.904], [-1.167, 3.778, 8.906], [-1.176, 8.823, 8.906], [-1.173, 1.256, 8.911], [1.156, 8.822, 8.91], [1.158, 1.263, 8.914], [-1.17, 6.29, 8.907], [-0.827, 7.56, 9.717], [0.8, 2.526, 9.717], [0.796, 7.556, 9.712], [-4.237, 5.04, 9.726], [-0.814, 2.515, 9.713], [0.807, 5.034, 9.715], [4.22, 5.036, 9.72], [-0.805, 5.033, 9.722], [-1.262, 7.542, 10.719], [1.22, 2.535, 10.725], [1.223, 7.543, 10.716], [-3.798, 5.041, 10.725], [-1.247, 2.519, 10.715], [1.217, 5.033, 10.727], [-1.225, 5.034, 10.729], [3.771, 5.027, 10.714], [3.47, 4.434, 13.679], [-2.736, 6.576, 14.15], [0.519, 6.59, 14.29], [-1.306, 7.914, 15.942], [5.196, 4.954, 16.541], [2.566, 5.6, 15.811], [2.996, 8.219, 15.338], [1.153, 3.438, 16.265], [0.901, 7.331, 16.809], [2.925, 4.278, 17.953], [-1.326, 4.751, 18.975], [1.44, 4.035, 19.976], [2.762, 6.796, 18.347], [-1.598, 6.275, 22.002], [1.608, 8.801, 21.29], [0.117, 11.541, 21.174], [1.838, 3.375, 22.58], [-0.323, 5.167, 23.984], [-2.318, 4.641, 25.644], [0.006, 2.502, 24.241]]}, "structure_relaxed_in_r2scan": {"lattice_angstrom": [[5.035, 5.035, 0.0], [-5.035, 5.035, 0.0], [-2.501, -0.182, 40.924]], "species": ["Bi", "Bi", "Bi", "Ni", "Ni", "Bi", "Bi", "Bi", "H", "H", "H", "H", "H", "H", "H", "H", "C", "C", "C", "C", "C", "C", "C", "C", "C", "C", "C", "C", "C", "C", "C", "C", "C", "C", "C", "C", "C", "C", "C", "C", "C", "C", "C", "C", "C", "C", "C", "C", "C", "C", "C", "C", "C", "C", "C", "C", "C", "C", "C", "C", "C", "C", "C", "C", "C", "C", "C", "C", "C", "C", "C", "C", "C", "C", "C", "C", "C", "C", "C", "C", "C", "C", "C", "C", "C", "C", "C", "C", "C", "C", "C", "C", "C", "C", "C", "C", "C", "C", "C", "C", "C", "C", "C", "C", "C", "C", "C", "C", "C", "C", "C", "C", "C", "C", "C", "C", "C", "C", "C", "C", "C", "C", "C", "C", "C", "C", "C", "C", "C", "C", "C", "C", "C", "C", "C", "C", "C", "C", "C", "C", "C", "C", "C", "C", "C", "C", "C", "C", "C", "C", "C", "C", "C", "C", "C", "C", "C", "C", "C", "C", "C", "C", "C", "C", "C", "C", "C", "C", "C", "C", "C", "C", "C", "C", "C", "C", "C", "C", "C", "C", "C", "C", "C", "C", "C", "C", "C", "C", "C", "C", "C", "C", "C", "C", "C", "C", "C", "C", "C", "C", "H", "H", "H", "H", "H", "H", "H", "H", "Bi", "Bi", "Bi", "Ni", "Bi", "Ni", "Bi", "Bi", "Ni", "Ni", "Bi", "Bi", "Bi", "Bi", "Bi", "Bi", "Ni", "Ni", "Bi", "Bi"], "cartesian_positions_angstrom": [[1.598, 6.965, -22.916], [-5.718, 6.084, -17.914], [-3.212, 3.718, -16.875], [0.01, 7.164, -15.915], [-5.745, 4.558, -15.835], [3.656, 6.764, -14.365], [-4.0, 4.706, -13.887], [-1.171, 7.619, -13.649], [2.512, 6.27, -10.727], [-0.002, 8.827, -10.725], [2.518, 3.799, -10.729], [-0.001, 1.236, -10.724], [-2.514, 6.271, -10.73], [-2.513, 3.795, -10.73], [0.002, 3.801, -10.733], [-0.003, 6.27, -10.73], [0.001, 9.258, -9.719], [2.517, 4.223, -9.72], [2.515, 5.844, -9.72], [-2.517, 5.845, -9.722], [-0.0, 0.808, -9.717], [0.001, 4.224, -9.725], [-2.517, 4.222, -9.723], [0.0, 5.845, -9.721], [1.257, 6.205, -8.91], [-1.258, 6.204, -8.913], [3.776, 3.865, -8.912], [1.257, 3.866, -8.912], [-1.258, 3.866, -8.913], [3.775, 6.204, -8.912], [-3.775, 3.867, -8.909], [-3.776, 6.204, -8.911], [1.258, 7.553, -8.101], [-1.258, 2.516, -8.104], [-1.26, 7.553, -8.105], [1.26, 2.517, -8.103], [1.259, 5.036, -7.918], [3.776, 5.034, -7.92], [-1.258, 5.034, -7.92], [-3.776, 5.036, -7.918], [2.519, 7.553, -7.177], [2.518, 2.517, -7.176], [-0.002, 7.552, -7.175], [0.0, 2.516, -7.176], [2.518, 5.035, -7.067], [5.035, 5.035, -7.067], [-0.0, 5.035, -7.067], [-2.516, 5.035, -7.067], [-0.0, 1.272, -6.228], [-0.0, 8.798, -6.229], [2.518, 3.761, -6.23], [-2.518, 6.307, -6.229], [2.518, 6.309, -6.23], [-2.518, 3.761, -6.23], [-0.0, 3.762, -6.23], [0.0, 6.308, -6.229], [-1.26, 1.273, -5.339], [-1.259, 8.797, -5.34], [1.259, 1.274, -5.339], [1.259, 3.763, -5.341], [1.259, 6.309, -5.341], [-1.259, 6.308, -5.34], [-1.26, 3.762, -5.341], [1.26, 8.798, -5.34], [3.777, 5.035, -4.455], [-3.777, 5.036, -4.455], [1.259, 5.036, -4.456], [-1.259, 5.035, -4.456], [-1.259, 7.552, -4.446], [-1.259, 2.519, -4.445], [1.259, 2.519, -4.446], [1.259, 7.553, -4.446], [0.0, 0.0, -3.561], [0.0, 2.518, -3.561], [-2.518, 2.518, -3.561], [-2.518, 5.036, -3.561], [2.518, 2.518, -3.561], [2.518, 5.036, -3.561], [0.0, 5.036, -3.561], [0.0, 7.553, -3.561], [0.0, 1.259, -2.67], [0.0, 3.777, -2.67], [-2.518, 3.777, -2.67], [-2.518, 6.294, -2.67], [2.518, 3.777, -2.67], [2.518, 6.294, -2.67], [0.0, 6.294, -2.67], [0.0, 8.812, -2.67], [-3.777, 3.777, -1.78], [1.259, 1.259, -1.78], [-1.259, 1.259, -1.78], [-1.259, 3.777, -1.78], [-1.259, 6.294, -1.78], [3.777, 3.777, -1.78], [1.259, 3.777, -1.78], [1.259, 6.294, -1.78], [-3.777, 5.036, -0.89], [1.259, 2.518, -0.89], [-1.259, 2.518, -0.89], [-1.259, 5.036, -0.89], [-1.259, 7.553, -0.89], [3.777, 5.036, -0.89], [1.259, 5.036, -0.89], [1.259, 7.553, -0.89], [-2.518, 2.518, 0.0], [-2.518, 5.036, 0.0], [0.0, 0.0, 0.0], [0.0, 2.518, 0.0], [0.0, 5.036, 0.0], [0.0, 7.553, 0.0], [2.518, 2.518, 0.0], [2.518, 5.036, 0.0], [-2.518, 3.777, 0.89], [-2.518, 6.294, 0.89], [0.0, 1.259, 0.89], [0.0, 3.777, 0.89], [0.0, 6.294, 0.89], [0.0, 8.812, 0.89], [2.518, 3.777, 0.89], [2.518, 6.294, 0.89], [-1.259, 1.259, 1.78], [-1.259, 3.777, 1.78], [-3.777, 3.777, 1.78], [1.259, 1.259, 1.78], [1.259, 3.777, 1.78], [1.259, 6.294, 1.78], [-1.259, 6.294, 1.78], [3.777, 3.777, 1.78], [-1.259, 2.518, 2.67], [-1.259, 5.036, 2.67], [-3.777, 5.036, 2.67], [1.259, 2.518, 2.67], [1.259, 5.036, 2.67], [1.259, 7.553, 2.67], [-1.259, 7.553, 2.67], [3.777, 5.036, 2.67], [0.0, 0.0, 3.561], [0.0, 2.518, 3.561], [-2.518, 2.518, 3.561], [-2.518, 5.036, 3.561], [2.518, 2.518, 3.561], [2.518, 5.036, 3.561], [0.0, 5.036, 3.561], [0.0, 7.553, 3.561], [-2.516, 3.777, 4.446], [-2.517, 6.294, 4.446], [2.519, 6.294, 4.446], [2.517, 3.776, 4.446], [-0.0, 6.294, 4.456], [0.001, 8.812, 4.456], [-0.001, 3.776, 4.455], [0.0, 1.259, 4.456], [-3.761, 3.775, 5.34], [3.762, 6.295, 5.342], [1.273, 6.294, 5.34], [-1.272, 3.777, 5.341], [-3.762, 6.294, 5.34], [3.762, 3.777, 5.34], [-1.273, 6.294, 5.342], [1.272, 3.777, 5.341], [1.272, 5.036, 6.231], [-1.273, 7.555, 6.23], [1.273, 7.553, 6.231], [-1.274, 2.518, 6.231], [1.273, 2.517, 6.23], [3.763, 5.035, 6.229], [-1.274, 5.035, 6.232], [-3.764, 5.034, 6.229], [-0.001, 7.552, 7.068], [-0.0, 2.518, 7.068], [5.035, 5.035, 7.067], [-0.001, 5.035, 7.067], [2.518, 5.036, 7.175], [-2.52, 5.035, 7.176], [2.518, 2.518, 7.176], [-2.518, 2.517, 7.177], [-0.003, 3.778, 7.921], [-0.001, 8.811, 7.919], [-0.002, 6.293, 7.92], [-0.001, 1.259, 7.919], [2.516, 6.294, 8.104], [2.516, 3.777, 8.102], [-2.519, 3.776, 8.104], [-2.519, 6.294, 8.103], [1.167, 6.292, 8.912], [1.168, 3.775, 8.912], [-1.171, 3.775, 8.915], [-1.171, 8.815, 8.911], [-1.171, 1.26, 8.911], [1.167, 8.81, 8.913], [1.167, 1.257, 8.912], [-1.171, 6.295, 8.914], [-0.813, 7.556, 9.721], [0.806, 2.516, 9.718], [0.809, 7.551, 9.723], [-4.228, 5.034, 9.72], [-0.814, 2.516, 9.725], [0.811, 5.033, 9.725], [4.223, 5.038, 9.718], [-0.813, 5.034, 9.725], [-1.237, 7.558, 10.729], [1.233, 2.513, 10.725], [1.231, 7.55, 10.732], [-3.8, 5.032, 10.727], [-1.24, 2.511, 10.732], [1.237, 5.033, 10.733], [-1.24, 5.033, 10.732], [3.789, 5.037, 10.722], [4.606, 4.966, 13.694], [-2.756, 7.98, 13.752], [-0.293, 5.886, 14.252], [-1.09, 8.007, 15.738], [5.762, 4.503, 16.775], [3.127, 5.337, 15.776], [2.45, 7.385, 14.18], [1.204, 3.826, 16.608], [1.079, 6.777, 16.399], [3.39, 4.308, 18.115], [-1.609, 4.256, 20.046], [1.719, 4.243, 20.258], [3.249, 6.933, 17.759], [-2.384, 5.49, 22.966], [0.09, 8.936, 20.232], [-0.022, 11.922, 21.392], [1.893, 3.114, 22.808], [-0.3, 5.665, 24.476], [-1.603, 5.068, 26.735], [-0.237, 2.874, 24.488]]}}], "notes_on_the_results": {"notes": ["at hole barriers under 0.59 eV the Fermi level is inside r²SCAN's own valence band, whose holes may hold the barrier up", "in cell 2 the thin contact has sheared, changed its structure or lost its order, as most atoms in its middle have left its crystal's sites, and the interface energy includes what that gained"]}, "run_times": ["structure search with the learned potential PET-MAD, 2 runs (220 to 228 atoms): 2,356 to 2,377 s each on 16 vCPUs (AMD EPYC).", "r²SCAN relaxation in our DFT code, 2 runs (220 to 228 atoms): 438 to 851 s each on 16 vCPUs (AMD EPYC).", "r²SCAN single point in our DFT code, 2 runs (220 to 228 atoms): 522 to 997 s each on 16 vCPUs (AMD EPYC)."]}